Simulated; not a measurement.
{"formula": "Ni4B3", "space_group": "Pnma", "property": "formation and cohesive energy", "units": {"formation energy": "eV per atom", "cohesive energy": "eV per atom"}, "notes": ["The measured volume is a single paper's, mostly at room temperature, and other papers' can differ from it by 1 or 2%.", "These energies are for 0 K, without zero-point motion, and without spin–orbit coupling unless their method names it.", "The starting structure is a measured one from the Crystallography Open Database, with 28 atoms in the primitive cell.", "A method without structure_from relaxed the crystal itself. Its time sums all of its runs on this crystal, with any search of magnetic orders. A method with structure_from starts from that ground state, whose runs its time leaves out, and so does one with relaxed_again_from, which then relaxes the crystal by its own method. Runs on elements and free atoms, which many crystals share, are mostly left out too. Machines differ, so like runs' times can differ severalfold. K-points are counted before symmetry."], "notes_on_several_methods": [{"methods": ["B3LYP", "HSE06", "HSE06+D3", "HSEsol", "PBE0", "r²SCAN0", "r²SCANh"], "note": "Elemental Ni's magnetic order and energy are in doubt, since its d orbitals have several states. In our tests in HSE06, a ferromagnet of lower symmetry lay 0.05 eV per atom below the cubic one that was compared."}], "calculated": {"learned potentials": [{"method": "MACE-MPA-0 (a learned potential that was trained on PBE), at its own relaxed structure and not DFT's", "program": "UPET 0.3.1; MACE 0.3.16; ASE 3.30", "values": {"formation energy": -0.276}, "vCPU_hours": 0.37, "longest_run": "The learned potentials MACE-MPA-0, PET-MAD, PET-OMat and PET-OMATPES, relaxation in each (28 atoms): 44 s on 4 vCPUs (Intel Xeon)", "time_is_shared_with": ["PET-OMATPES", "PET-OMat"]}, {"method": "PET-OMat (a learned potential that was trained on PBE), at its own relaxed structure and not DFT's", "program": "UPET 0.3.1; MACE 0.3.16; ASE 3.30", "values": {"formation energy": -0.271}, "vCPU_hours": 0.37, "longest_run": "The learned potentials MACE-MPA-0, PET-MAD, PET-OMat and PET-OMATPES, relaxation in each (28 atoms): 44 s on 4 vCPUs (Intel Xeon)", "time_is_shared_with": ["PET-OMATPES", "MACE-MPA-0"]}, {"method": "PET-OMATPES (a learned potential that was trained on r²SCAN), at its own relaxed structure and not DFT's", "program": "UPET 0.3.1; MACE 0.3.16; ASE 3.30", "values": {"formation energy": -0.28}, "vCPU_hours": 0.37, "longest_run": "The learned potentials MACE-MPA-0, PET-MAD, PET-OMat and PET-OMATPES, relaxation in each (28 atoms): 44 s on 4 vCPUs (Intel Xeon)", "time_is_shared_with": ["PET-OMat", "MACE-MPA-0"]}], "the local density approximation": [{"method": "LDA", "program": "our DFT code", "notes": ["Its PAW files were made for PBE, and in tests two programs' LDA formation energies typically differed by 0.01 eV per atom, and by 0.02 in oxides."], "values": {"formation energy": -0.353}, "volume_above_measured_percent": -5.1, "vCPU_hours": 1.2, "longest_run": "Our DFT code, LDA single point (56 atoms, 80 k-points, spin-polarised, light settings): 53 s on 16 vCPUs (AMD EPYC)"}], "GGAs": [{"method": "AM05", "program": "VASP 6.6.1", "values": {"formation energy": -0.36}, "volume_above_measured_percent": -2.8}, {"method": "BLYP", "program": "our DFT code", "values": {"formation energy": -0.155}, "volume_above_measured_percent": 5.3, "vCPU_hours": 1.0, "longest_run": "Our DFT code, BLYP single point (56 atoms, 64 k-points, spin-polarised, light settings): 50 s on 16 vCPUs (AMD EPYC)"}, {"method": "PBE", "program": "VASP 6.6.1", "values": {"formation energy": -0.279}, "volume_above_measured_percent": 0.9}, {"method": "PBE", "program": "our DFT code", "values": {"formation energy": -0.283}, "volume_above_measured_percent": 0.8, "vCPU_hours": 1.4, "longest_run": "Our DFT code, PBE single point with band energies (28 atoms, 198 k-points, bands at 187 k-points): 61 s on 16 vCPUs (Intel Xeon)"}, {"method": "PBEsol", "program": "our DFT code", "values": {"formation energy": -0.344}, "volume_above_measured_percent": -2.5, "vCPU_hours": 1.2, "longest_run": "Our DFT code, PBEsol single point (28 atoms, 144 k-points, spin-polarised, light settings): 43 s on 16 vCPUs (Intel Xeon)"}, {"method": "PBEsol", "program": "VASP 6.6.1", "values": {"formation energy": -0.34}, "volume_above_measured_percent": -2.2}, {"method": "revPBE", "program": "our DFT code", "values": {"formation energy": -0.271}, "volume_above_measured_percent": 2.4, "vCPU_hours": 1.3, "longest_run": "Our DFT code, revPBE relaxation (28 atoms, 168 k-points, 6 steps): 51 s on 16 vCPUs (AMD EPYC)"}, {"method": "RPBE", "program": "our DFT code", "values": {"formation energy": -0.264}, "volume_above_measured_percent": 3.0, "vCPU_hours": 1.2, "longest_run": "Our DFT code, RPBE single point (56 atoms, 80 k-points, spin-polarised, light settings): 44 s on 16 vCPUs (AMD EPYC)"}], "GGAs with dispersion forces": [{"method": "BEEF-vdW", "program": "VASP 6.6.1", "values": {"formation energy": -0.245}, "volume_above_measured_percent": 2.1}, {"method": "optB86b-vdW", "program": "VASP 6.6.1", "values": {"formation energy": -0.286}, "volume_above_measured_percent": -0.2}, {"method": "optB88-vdW", "program": "VASP 6.6.1", "values": {"formation energy": -0.234}, "volume_above_measured_percent": 1.3}, {"method": "PBE+D3", "program": "our DFT code", "values": {"formation energy": -0.318}, "volume_above_measured_percent": -2.1, "vCPU_hours": 1.3, "longest_run": "Our DFT code, PBE+D3 single point (56 atoms, 80 k-points, spin-polarised, light settings): 55 s on 16 vCPUs (AMD EPYC)"}, {"method": "rev-vdW-DF2", "program": "VASP 6.6.1", "values": {"formation energy": -0.279}, "volume_above_measured_percent": -0.2}, {"method": "revPBE+D3", "program": "our DFT code", "values": {"formation energy": -0.342}, "volume_above_measured_percent": -3.4, "vCPU_hours": 1.1, "longest_run": "Our DFT code, revPBE+D3 single point (56 atoms, 80 k-points, spin-polarised, light settings): 46 s on 16 vCPUs (AMD EPYC)"}, {"method": "rVV10", "program": "VASP 6.6.1", "values": {"formation energy": -0.212}, "volume_above_measured_percent": 2.1}, {"method": "vdW-DF-cx", "program": "VASP 6.6.1", "values": {"formation energy": -0.316}, "volume_above_measured_percent": -1.1}, {"method": "vdW-DF2", "program": "VASP 6.6.1", "values": {"formation energy": -0.086}, "volume_above_measured_percent": 7.6}, {"method": "vdW-DF3-opt2", "program": "VASP 6.6.1", "values": {"formation energy": -0.281}, "volume_above_measured_percent": -0.4}, {"method": "BEEF-vdW, with its ensemble's spread", "program": "VASP 6.6.1", "relaxed_again_from": "r²SCAN", "uncertainty_of_the_calculation": {"formation energy": 0.09}, "values": {"formation energy": -0.245}}], "meta-GGAs": [{"method": "LAK", "program": "VASP 6.6.1", "values": {"formation energy": -0.193}, "volume_above_measured_percent": 1.7}, {"method": "MS2", "program": "VASP 6.6.1", "values": {"formation energy": -0.19}, "volume_above_measured_percent": -2.2}, {"method": "revTPSS", "program": "VASP 6.6.1", "notes": ["In our tests this functional took one or more elements, which it isn't run on, to energies that seem too low by over 0.1 eV per atom. A compound could do the same."], "values": {"formation energy": -0.339}, "volume_above_measured_percent": -2.8}, {"method": "r²SCAN", "program": "our DFT code", "values": {"formation energy": -0.283, "cohesive energy": 5.59}, "volume_above_measured_percent": -1.9, "vCPU_hours": 1.0, "longest_run": "Our DFT code, r²SCAN single point (56 atoms, 80 k-points, spin-polarised, light settings): 2.1 min on 4 vCPUs (Intel Xeon 6975P-C)"}, {"method": "r²SCAN", "program": "VASP 6.6.1", "values": {"formation energy": -0.282, "cohesive energy": 5.57}, "volume_above_measured_percent": -1.8}, {"method": "r²SCAN", "program": "ABINIT 10.8.3", "values": {"formation energy": -0.279}, "volume_above_measured_percent": -1.6}, {"method": "r²SCAN+D3", "program": "our DFT code", "values": {"formation energy": -0.299}, "volume_above_measured_percent": -3.2, "vCPU_hours": 1.5, "longest_run": "Our DFT code, r²SCAN+D3 single point (56 atoms, 80 k-points, spin-polarised, light settings): 48 s on 16 vCPUs (AMD EPYC)"}, {"method": "r²SCAN+D4", "program": "our DFT code", "values": {"formation energy": -0.309}, "volume_above_measured_percent": -2.8, "vCPU_hours": 1.6, "longest_run": "Our DFT code, r²SCAN+D4 single point (28 atoms, 144 k-points, spin-polarised, light settings): 60 s on 16 vCPUs (Intel Xeon)"}, {"method": "r²SCAN+rVV10", "program": "our DFT code", "values": {"formation energy": -0.292, "cohesive energy": 5.8}, "volume_above_measured_percent": -2.5, "vCPU_hours": 1.6, "longest_run": "Our DFT code, r²SCAN+rVV10 relaxation (28 atoms, 168 k-points, 6 steps): 55 s on 16 vCPUs (AMD EPYC)"}, {"method": "r²SCAN-L", "program": "VASP 6.6.1", "notes": ["In our tests this functional took one or more elements, which it isn't run on, to energies that seem too low by over 0.1 eV per atom. A compound could do the same."], "values": {"formation energy": -0.241}, "volume_above_measured_percent": 0.0}], "hybrid functionals": [{"method": "B3LYP", "program": "our DFT code", "values": {"formation energy": -0.16}, "volume_above_measured_percent": 1.2, "vCPU_hours": 22, "longest_run": "Our DFT code, B3LYP single point (28 atoms, 72 k-points, spin-polarised): 13 min on 32 vCPUs (AMD EPYC)"}, {"method": "HSE06", "program": "our DFT code", "values": {"formation energy": -0.245}, "volume_above_measured_percent": -2.6, "vCPU_hours": 18, "longest_run": "Our DFT code, HSE06 single point (28 atoms, 72 k-points, spin-polarised): 8.8 min on 32 vCPUs (AMD EPYC)", "notes_on_the_results": {"notes": ["Its formation energy is from fcc Ni (space group Fm-3m, antiferromagnetic in the lowest state that our search found in HSE06, unlike the real metal) and α-rhombohedral B (space group R-3m)."]}}, {"method": "HSE06+D3", "program": "our DFT code", "values": {"formation energy": -0.301}, "volume_above_measured_percent": -5.8, "vCPU_hours": 16, "longest_run": "Our DFT code, HSE06+D3 relaxation (28 atoms, 72 k-points, 7 steps): 12 min on 32 vCPUs (Intel Xeon)"}, {"method": "HSEsol", "program": "our DFT code", "values": {"formation energy": -0.31}, "volume_above_measured_percent": -4.7, "vCPU_hours": 11, "longest_run": "Our DFT code, HSEsol relaxation (28 atoms, 72 k-points, 5 steps): 6.1 min on 32 vCPUs (AMD EPYC)"}, {"method": "PBE0", "program": "our DFT code", "values": {"formation energy": -0.248}, "volume_above_measured_percent": -2.7, "vCPU_hours": 20, "longest_run": "Our DFT code, PBE0 single point (28 atoms, 72 k-points, spin-polarised): 14 min on 32 vCPUs (Intel Xeon)", "notes_on_the_results": {"notes": ["Its formation energy is from fcc Ni (space group Fm-3m, antiferromagnetic in the lowest state that our search found in PBE0, unlike the real metal) and α-rhombohedral B (space group R-3m)."]}}, {"method": "r²SCAN0", "program": "our DFT code", "values": {"formation energy": -0.163}, "volume_above_measured_percent": -4.3, "vCPU_hours": 19, "longest_run": "Our DFT code, r²SCAN0 relaxation (28 atoms, 72 k-points, 7 steps): 11 min on 32 vCPUs (AMD EPYC)", "notes_on_the_results": {"notes": ["Its formation energy is from fcc Ni (space group Fm-3m, antiferromagnetic in the lowest state that our search found in r²SCAN0, unlike the real metal) and α-rhombohedral B (space group R-3m)."]}}, {"method": "r²SCANh", "program": "our DFT code", "values": {"formation energy": -0.278}, "volume_above_measured_percent": -2.9, "vCPU_hours": 13, "longest_run": "Our DFT code, r²SCANh relaxation (28 atoms, 72 k-points, 5 steps): 11 min on 32 vCPUs (AMD EPYC)"}], "the RPA": [{"method": "RPA", "program": "VASP 6.6.1", "structure_from": "r²SCAN", "uncertainty_of_the_calculation": {"formation energy": 0.04, "cohesive energy": 0.35}, "notes": ["The RPA's orbitals, r²SCAN's and not PBEsol's, were chosen here partly because they matched measured energies and volumes slightly better, in tests that may have included this crystal."], "values": {"formation energy": -0.19, "cohesive energy": 5.02}}]}, "without_a_value": [{"methods": ["PBE+U in our DFT code"], "why": "Our set-up doesn't run it: PBE+U's Hubbard U and elements' energies were fitted to oxides, and don't hold in an alloy."}, {"methods": ["SCAN in VASP"], "why": "Our set-up doesn't run it."}, {"methods": ["OFR2 in VASP"], "why": "Our set-up doesn't run it."}, {"methods": ["AFQMC on cohesion, on r²SCAN in our DFT code"], "why": "Our set-up doesn't run it: This set-up of AFQMC has no energy for a free atom of Ni."}, {"methods": ["diffusion Monte Carlo on cohesion, on r²SCAN in our DFT code"], "why": "Our set-up doesn't run it: As it's set up here, diffusion Monte Carlo takes only an insulator without moments, and this crystal isn't one."}]}